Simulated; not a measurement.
{"formula": "K2S2O7", "space_group": "C2/c", "property": "relaxed structure and formation energy", "method": {"name": "r²SCAN", "program": "dft", "known_error": "On oxides and halides in our tests, it missed measured formation enthalpies by 0.07 eV per atom and volumes by 1% on average. Its competing phases and elements may have used any of our builds. Put on one zero, their energies agreed within 0.13 meV per atom in nine of ten, but about one magnetic run in fifty ended in another state."}, "notes": ["A learned potential took the relaxation's first steps, and DFT finished it. No distortion of lower symmetry was looked for, except any that an order of spins or orbitals brings, so the crystal may be unstable against one.", "The hull is built from a list of measured and predicted phases of these elements, in the same method. Most of those were relaxed by a learned potential and then loosely by DFT, which in a few left the potential's cell as it was.", "A label such as O1 counts that element's sites, in the structure's order.", "The formation energy is relative to bcc K, orthorhombic S₈ and O₂ molecules.", "The gap in r²SCAN is typically 20 to 30% too narrow, by our tests."], "structure": {"cell": {"a": 12.314, "b": 7.306, "c": 7.285, "beta": 93.42}, "sites": [["K", "8f", 0.147, 0.148, 0.3564], ["S", "8f", 0.1026, 0.3189, 0.8604], ["O", "4e", 0, 0.5757, 0.25], ["O", "8f", 0.057, 0.2113, 0.0046], ["O", "8f", 0.1523, 0.2054, 0.7246], ["O", "8f", 0.1682, 0.473, 0.9229]], "relaxed_in": "r²SCAN", "before_relaxation": {"source": "a measured one from the Crystallography Open Database", "space_group": "C2/c", "cell": {"a": 12.454, "b": 7.325, "c": 7.298, "beta": 92.65}, "sites": [["K", "8f", 0.1463, 0.1554, 0.3512], ["S", "8f", 0.1012, 0.3157, 0.8565], ["O", "4e", 0, 0.5822, 0.25], ["O", "8f", 0.0577, 0.2116, 0.0019], ["O", "8f", 0.1485, 0.202, 0.7219], ["O", "8f", 0.1663, 0.4651, 0.9124]]}}, "values": {"formation_energy_eV_per_atom": -1.808, "energy_above_hull_meV_per_atom": 0, "cohesive_energy_eV_per_atom": 4.31, "band_gap_eV": 6.28, "gap_is_direct": false, "least_direct_gap_eV": 6.32, "density_g_per_cm3": 2.58, "volume_Å3_per_atom": 14.87, "magnetic_order": "none", "dimensions_of_bonding": 3, "is_polar": false, "nearest_neighbours_Å": {"S–O": 1.44, "K–O": 2.71}, "neighbours": {"K": "9 O at 2.71 to 3.26 Å [1 more O at 3.67 Å]", "S": "4 O (1 at 1.44, 2 at 1.45 and 1 at 1.65 Å)", "O1": "2 S at 1.65 Å (124° apart)", "O2": "1 S at 1.45 Å and 3 K (1 at 2.77, 1 at 2.80 and 1 at 3.07 Å)", "O3": "1 S at 1.45 Å and 3 K (1 at 2.71, 1 at 2.76 and 1 at 2.79 Å)", "O4": "1 S at 1.44 Å and 3 K (1 at 2.82, 1 at 2.99 and 1 at 3.26 Å)"}, "shortest_distances_of_other_pairs_Å": {"K–S": 3.45, "K–K": 3.52}, "lowest_mixture_of_other_formulas": [{"formula": "K2S5O16", "space_group": "Pbcn", "share_of_atoms": 0.523, "formation_energy_eV_per_atom": -1.473, "structure_is_from": "the Materials Project"}, {"formula": "K2SO4", "space_group": "Pnma", "share_of_atoms": 0.477, "formation_energy_eV_per_atom": -2.047, "structure_is_from": "the Materials Project"}], "energy_above_that_mixture_meV_per_atom": -61}, "measured": ["Measured at 485 K: a = 12.454 Å, b = 7.325 Å, c = 7.298 Å and β = 92.65° (Inorganic Chemistry, 2008; COD 4306603). That crystal was hot, and may have another form when cold. The relaxed one has no thermal expansion. The relaxed volume is 1.6% smaller. In the measured cell, the relaxed fractional coordinates put every atom within 0.10 Å of its measured place.", "Measured: density 2.512 g/cm³ (monoclinic).", "Measured: density 2.512 g/cm³ (298 K).", "Measured: formation enthalpy -1986.6 kJ/mol (298 K).", "Measured: formation enthalpy -1984.5 kJ/mol (monoclinic, 298 K).", "Measured: formation enthalpy -474.2 kcal/mol.", "Measured: volume 14.95 Å³/atom (diffraction)."], "notes_on_the_results": {"notes": ["Through its 4 O, S shares a corner with 1 S (S–O–S 124°). That count leaves out K.", "No other structure of this formula was found to lie lower.", "The relaxed crystal is itself among the listed phases, one from the Materials Project, and the Materials Project or the COD lists a sample in its space group.", "No moments survive from a start with parallel spins.", "The band gap is indirect, from a point near k = (0.37, 0.44, 0.23) to Γ. The least direct gap lies at Γ. Here k is in the reciprocal axes of the conventional cell."]}, "run_times": {"relaxation_and_ground_state": ["The learned potential PET-MAD, first guess at the structure, which DFT may not use (22 atoms): 17 s on 4 vCPUs (AMD EPYC).", "r²SCAN single point (22 atoms, 36 k-points, spin-polarised): 20 s on 4 vCPUs (AMD EPYC).", "r²SCAN single point (22 atoms, 135 k-points): 9 s on 16 vCPUs (AMD EPYC).", "r²SCAN relaxation (22 atoms, 36 k-points, 6 steps): 9 s on 16 vCPUs (AMD EPYC).", "r²SCAN single point with band energies, 2 runs (22 atoms, 36 k-points): 6 s (bands at 22 k-points) and 28 s (bands at 75 k-points) on 16 vCPUs.", "Together these used 16 vCPU-minutes."]}}